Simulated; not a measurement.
{"formula": "Sr2Ag2USe5", "space_group": "C2/m", "property": "electric field gradients and quadrupole couplings", "method": {"name": "r²SCAN+rVV10", "program": "dft", "known_error": "In our tests on 74 crystals, none a known magnet or with a U, 83 quadrupole couplings lay typically 10% from the measured ones, but small ones can be far off, and in four salts with nearly degenerate d orbitals Fe's Mössbauer splittings were mostly 1.6 to 3 times too large."}, "notes": ["The gradients are for atoms at rest. Vzz is the tensor's principal value of largest size. A coupling is the size of eQVzz/h, for the isotope's tabulated quadrupole moment Q (Stone, IAEA, INDC(NDS)-0833, 2021). A site's number counts its element's sites in the structure's order.", "Spin–orbit coupling is left out, which can move the gradients at and beside U. In our tests it moved some heavy elements' by next to nothing, and Bi's in Bi₂Se₃ by over half.", "The gradients are those of the magnetic state, whose order, uneven filling of the orbitals or slight distortion can give a site a gradient or an asymmetry that the structure's symmetry forbids. Where it makes a site's atoms differ, the largest is given. An NQR line leaves out the hyperfine field of that order, which would split it.", "The remaining notes are on the crystal's structure and ground state.", "A partly filled 5f shell has several states in r²SCAN, and a calculation can end in one that is up to 0.1 eV per atom above the lowest, with another gap and another ranking of the magnetic orders.", "The ground state's moments on uranium are the spins alone, without the orbital moments that spin–orbit coupling brings. The real moments on uranium, and their order, may be quite different, or they may vanish.", "r²SCAN puts the filled 5f levels of uranium too high and the empty ones too low, so the real gap may be much wider than r²SCAN's.", "With spin–orbit coupling a gap in r²SCAN+rVV10 is usually too narrow, so it needn't be nearer the real one than the gap without.", "r²SCAN+rVV10 can choose the wrong magnetic order, or give one to a crystal that really has none."], "caution": "The crystal's structure or ground state is in some doubt; see the notes after the results.", "structure": {"cell": {"a": 14.037, "b": 4.216, "c": 10.279, "beta": 120.4}, "sites": [["Ag", "4i", 0.4145, 0, 0.6752], ["Sr", "4i", 0.1602, 0, 0.7281], ["U", "2a", 0, 0, 0], ["Se", "2d", 0, 0.5, 0.5], ["Se", "4i", 0.1826, 0, 0.2927], ["Se", "4i", 0.3851, 0, 0.062]], "relaxed_in": "r²SCAN+rVV10", "starting_structure": "a calculated one, made by putting other elements into a structure from the Materials Project or the Crystallography Open Database and relaxing it with the learned potential PET-OMat"}, "values": {"sites": {"Ag": {"Vzz_1e21_V_per_m2": 5.81, "asymmetry": 0.58}, "Sr": {"Vzz_1e21_V_per_m2": 3.41, "asymmetry": 0.33, "Vzz_axis": "at 86° to its shortest bond (to Se)", "isotope": "87Sr", "quadrupole_coupling_size_MHz": 25.1, "highest_NQR_line_MHz": 4.15}, "U": {"Vzz_1e21_V_per_m2": null}, "Se1": {"Vzz_1e21_V_per_m2": 17.8, "asymmetry": 0.06}, "Se2": {"Vzz_1e21_V_per_m2": -8.23, "asymmetry": 0.38}, "Se3": {"Vzz_1e21_V_per_m2": 5.76, "asymmetry": 0.22}}}, "ground_state": {"method": "r²SCAN+rVV10", "program": "dft", "energy_above_hull_meV_per_atom": 8, "magnetic_order": "antiferromagnetic", "kind_of_order_is_decided_in_this_method": false}, "notes_on_the_results": {"notes": ["In 10²¹ V/m², Vzz comes out as +14.8 (asymmetry 0.48) at U. That isn't given as a value, since the f shell may be partly filled, and this calculation can't be relied on for which of its orbitals are filled.", "The remaining notes are on the crystal's structure and ground state.", "The magnetic order is undecided, since the lowest states are too close to rank with confidence.", "The gap depends on the order: in r²SCAN+rVV10 and on the same k-points, another state, with a net moment of 2.0 μB per formula unit, has a gap that is 0.06 eV narrower.", "The ground state's band edges weren't searched for again with spin–orbit coupling, so its gap with that may be too wide."]}, "run_times": {"this_property": ["r²SCAN+rVV10 single point with electric field gradients (20 atoms, 80 k-points, spin-polarised): 3.0 min on 16 vCPUs (Intel Xeon)."]}}